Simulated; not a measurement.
{"film": "amorphous In–Ga–Zn oxide (In:Ga:Zn = 2:1:2)", "defect": "one added H", "method": "Plane-wave PAW DFT in VASP 6.6.1, with the potentials In_d, Ga_d_GW, Zn, O and H, at 450 eV, in a periodic amorphous cell of about 72 metal atoms, made self-consistent at the one k-point (¼, ¼, ¼). Each run begins with a rough one in PBEsol, which in a charged cell gives a BRMIX warning, as it starts from neutral atoms. Every run is a single point at a structure that r²SCAN relaxed in our DFT code, in a cell that a learned potential had quenched. A defect's structure is a minimum from a search about one site. It needn't be the lowest there, nor its charge the stable one. The cell has one defect for about 100 O, and a uniform background cancels any charge. Its O are matched to the perfect film's by the least movement, which also names any vacant site, and a distance from the defect is from the nearest of that site and its H. r²SCAN and LAK are meta-GGAs, and HSE06 is a screened hybrid. A quadrupole coupling, as NMR sees it, is C_Q = eQV_zz/h, where V_zz is the largest principal value in size of the electric field gradient at the nucleus, with the atoms at rest and no spin. η is that tensor's asymmetry, from 0 to 1, and near 1 the sign of C_Q means little. Q is 2.85783 for ²H, −25.58 for ¹⁷O, 772 for ¹¹⁵In, 107 for ⁷¹Ga and 122 for ⁶⁷Zn, in mb (Pyykkö, Mol. Phys. 116, 1328, 2018), the last good to 8%. The cores are frozen, so their polarisation is left out. The atoms described are any H, any hydroxyl's O, the nearest metal to any H on metal and, where electrons are trapped, the nearby metal or pair of metals whose spheres gain most s electrons in r²SCAN. Beside an H, those must also match the metals that hold the electrons in our DFT code. If that leaves no O or no metal, the most changed one is added, which is that within 4 Å whose 1s level the defect moves most, up or down. In, Ga and Zn count as bonded to O within 2.65, 2.35 and 2.5 Å, and to H within 2.45, 2.2 and 2.25, and H to O within 1.3.", "film's_making": "The film is modelled by 7 cubic, periodic and stoichiometric cells of 161 atoms, with no surface and no hydrogen of their own. A learned potential cooled each from a melt, at 10 K/ps from 1,900 to 700 K, at no pressure. 1 more of this film's cells was dropped for beginning to crystallise. r²SCAN relaxed the cells to zero pressure, though a cube keeps a shear stress of about 1 GPa, and aged them: it put a vacancy (neutral, and +2) or a proton at each O, or a hydride beside each metal atom, relaxed, undid that and relaxed again, and kept any form that was over 0.04 eV lower with no O–O or metal–metal bond. A wider search can still find lower ones. A sputtered or ALD film isn't made so, and its structure may differ.", "known_errors": "Against PySCF's r²SCAN with all electrons in 11 small molecules, the gradients at In, Ga and Zn were on average 10 to 12% too small with the usual potentials, and 2 to 4% with semicore ones, which free the next s and p shells. With either they were about 4% too small at O, and 3% too large at H. In four cells of amorphous InGaZnO₄, semicore potentials raised In's by 10%, Ga's by 9% and Zn's by 4%. No value here is corrected for that. In five defects' cells with the usual potentials, a cutoff of 600 eV or four k-points moved an element's in r²SCAN by under 1% on average. No larger cell was tried, and no second code has repeated a film.", "lab_check": "Against seven measured couplings of Zn, Ga and O in crystalline oxides and hydroxides, r²SCAN's median miss was 20%, which misses our bar of 15%, LAK's 20% and HSE06's 18%. r²SCAN's were 20 to 26% too small at three Ga, 43% at the one Zn, and up to 17% too large at three O. With semicore potentials, which we tried afterwards, its median miss was 18%. We found none at In or H, or in a film.", "series": "Quadrupole couplings: added H atoms in amorphous In–Ga–Zn oxide (In:Ga:Zn = 2:1:2)", "cell": {"name": "cell 6, site 87", "atoms_with_no_defect": "In28 Ga14 Zn28 O91", "side_Å": 12.82, "film's_density_g/cm³": 6.03}, "charge": "+1", "hydrogen_is": "a hydroxyl", "atoms_within_4_Å_of_the_defect_or_described_below,_by_their_numbers_in_this_cell,_xyz_in_Å": "H 161: 0.00 0.00 0.00; O 79: 0.88 -0.12 0.44; O 87: -1.25 0.60 -1.12; Zn 55: 2.27 1.12 -0.11; In 3: 1.28 -1.89 1.41; Zn 46: -1.72 2.11 0.01; In 0: 0.12 0.77 -2.65; O 139: -1.95 -1.31 2.02; O 89: 2.07 1.64 -2.01; O 138: 1.45 -0.93 -2.86; O 76: -2.59 1.60 1.75; In 14: -2.32 -2.61 0.53; O 143: -0.31 -3.43 1.15; O 151: 2.24 2.80 0.82; O 153: -0.58 3.65 0.13; In 12: -3.36 0.29 -1.56; O 88: 2.69 -2.61 -0.09; O 109: 0.13 2.51 2.88; Ga 34: -1.46 1.68 3.17; Ga 33: 0.73 3.52 1.46; O 94: -3.77 -1.14 -0.05; O 100: 0.58 -2.13 3.32", "about_this_form": ["The film doesn't go back once this defect is undone, so its changes include a lasting rearrangement."], "nuclei": [{"nucleus": "²H of atom 161", "is": "a hydroxyl's H", "neighbours_(and_how_many_O_each_metal_has)": "nearest O at 0.987 and 1.78 Å; its O has Zn at 1.94 Å (4 O), In at 2.06 Å (5 O)", "C_Q_MHz": {"r²SCAN": 0.225, "LAK": 0.224, "HSE06": 0.225}, "η": {"r²SCAN": 0.09, "LAK": 0.09, "HSE06": 0.09}}, {"nucleus": "¹⁷O of atom 79", "is": "a hydroxyl's O", "neighbours_(and_how_many_O_each_metal_has)": "Zn at 1.94 Å (4 O), In at 2.06 Å (5 O); H at 0.987 Å", "from_the_defect_Å": 0.99, "in_the_perfect_film": "Zn at 1.93 Å (4 O), In at 2.04 Å (5 O), In at 2.20 Å (6 O)", "moved_from_there_Å": 0.43, "in_the_perfect_film_in_r²SCAN": {"C_Q_MHz": 5.64, "η": 0.52}, "C_Q_MHz": {"r²SCAN": 6.85, "LAK": 6.53, "HSE06": 7.07}, "η": {"r²SCAN": 0.62, "LAK": 0.73, "HSE06": 0.61}}, {"nucleus": "¹¹⁵In of atom 3", "is": "the most changed metal within 4 Å", "neighbours": "O at 2.04, 2.06, 2.18, 2.19 and 2.22 Å; nearest metal Zn at 3.12 Å", "from_the_defect_Å": 2.68, "in_the_perfect_film": "O at 2.04, 2.06, 2.14, 2.18 and 2.20 Å; nearest metal Zn at 3.02 Å", "moved_from_there_Å": 0.23, "in_the_perfect_film_in_r²SCAN": {"C_Q_MHz": 248, "η": 0.6}, "C_Q_MHz": {"r²SCAN": -223, "LAK": -221, "HSE06": -236}, "η": {"r²SCAN": 0.27, "LAK": 0.27, "HSE06": 0.28}}], "other_atoms_within_4_Å": {"columns": "the atom (and its neighbours), its distance from the defect in Å, C_Q in MHz in the perfect film in r²SCAN, the same here in r²SCAN, LAK and HSE06, and η here in r²SCAN", "rows": ["O 87 (In2Zn, was In3Zn) 1.78 -2.35 -3.40 -3.12 -3.66 0.88", "Zn 55 (4 O) 2.53 -15.8 -6.6 -6.6 -6.8 0.92", "Zn 46 (4 O) 2.72 16.5 19.3 19.6 19.7 0.51", "In 0 (5 O) 2.76 -54 -71 -70 -76 0.63", "O 139 (In2Zn, was In2GaZn) 3.10 -1.97 -3.52 -3.24 -3.70 0.91", "O 89 (In2Zn2) 3.32 1.64 1.20 1.19 1.28 0.83", "O 138 (In3Zn) 3.34 -2.40 -2.27 -2.03 -2.50 0.57", "O 76 (In2GaZn) 3.51 3.64 -3.01 -2.85 -3.15 0.87", "In 14 (5 O, was 6 O) 3.53 -143 337 330 357 0.90", "O 143 (In3Zn) 3.63 2.18 2.64 2.48 2.78 0.38", "O 151 (InGaZn) 3.68 4.67 4.57 4.20 4.81 0.78", "O 153 (InGaZn2) 3.70 -2.19 -2.11 -1.99 -2.24 0.68", "In 12 (6 O) 3.72 93 -77 -78 -82 0.94", "O 88 (In2GaZn) 3.75 -1.24 1.65 1.60 1.76 0.26", "O 109 (Ga2Zn) 3.82 4.75 4.77 4.37 4.98 0.34", "Ga 34 (4 O, was 5 O) 3.87 -21.7 -20.0 -20.1 -21.0 0.97", "Ga 33 (4 O) 3.88 10.4 -12.0 -12.0 -12.5 0.59", "O 94 (In3) 3.94 2.95 -2.85 -2.64 -3.02 0.90", "O 100 (InZn3) 3.99 2.87 2.87 2.67 3.01 0.82"]}, "run_times": ["r²SCAN ground state, with core levels and field gradients, in VASP, 2 runs (161 to 162 atoms): 481 to 597 s each on 16 vCPUs (AMD EPYC, Intel Xeon).", "LAK ground state, with core levels and field gradients, in VASP (162 atoms): 805 s on 16 vCPUs (AMD EPYC).", "HSE06 ground state, with core levels and field gradients, in VASP (162 atoms): 4,267 s on 16 vCPUs (AMD EPYC)."]}